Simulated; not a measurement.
{"series": "surface segregation, as the face changes (dopant: P; crystal: Ge; cover: H)", "what_changes": "the face", "about": "These values are gathered from the members' own records, and the series may have further members that aren't given here. A pair of members is compared in the methods that have both. The methods disagree on it if two put it in opposite orders, each by more than any stated margin, and it's otherwise too close to tell if one is within that margin. Signs are counted likewise. A percentage is null where the mean size is within the margin. Agreement between methods doesn't show that they're right.", "quantities": [{"quantity": "the segregation energy from a deep layer to the lowest site in the outermost layer of the atoms that it replaces, with any cover left in place, in eV", "methods_and_checks": ["Plane-wave PAW DFT on slabs in the DFT code, with no zero-point terms. The structures were relaxed with r²SCAN+rVV10, and any other method is a single point on those. This sort of step missed our check against measurements. Against 6 measured segregation enthalpies on Si(001) and Ge(001), r²SCAN+rVV10 was off by 0.29 eV on average (53% of their mean size), and too low in 4. On the same structures the error was 0.30 eV (53%) in HSE06-D3(BJ), 0.26 eV (47%) in rev-vdW-DF2, 0.28 eV (51%) in RPBE. Of 9 differences over 0.3 eV between those cases, r²SCAN+rVV10 had the right sign in 8, and was off by 0.39 eV (72%) on average. The references are all one laboratory's, from growth that may not have reached equilibrium, and no compound was checked. RPBE has no dispersion term, so can put a state that dispersion binds, as it does a large adsorbed molecule, far too high. The methods' agreement is therefore also counted without it. "], "members": [{"member": "(001)-2×1, in a cell of four dimers", "r²SCAN+rVV10": -0.21, "HSE06-D3(BJ)": -0.22, "rev-vdW-DF2": -0.21, "RPBE": -0.21}, {"member": "(110)", "note": "The program warned of one of its states in HSE06-D3(BJ).", "r²SCAN+rVV10": -0.06, "HSE06-D3(BJ)": -0.12, "rev-vdW-DF2": 0.06, "RPBE": 0.09}, {"member": "(111)", "r²SCAN+rVV10": -0.16, "HSE06-D3(BJ)": -0.21, "rev-vdW-DF2": -0.08, "RPBE": -0.07}], "agreement": {"margin": 0.03, "all methods but RPBE": {"on_each_member's_sign": {"agree": 2, "disagree": 1}, "on_each_pair's_order": {"agree": 2, "disagree": 0, "too_close_to_tell": 1}}, "all methods": {"on_each_member's_sign": {"agree": 2, "disagree": 1}, "on_each_pair's_order": {"agree": 2, "disagree": 0, "too_close_to_tell": 1}}, "HSE06-D3(BJ) against r²SCAN+rVV10": {"on_each_member's_sign": {"agree": 3, "disagree": 0}, "on_each_pair's_order": {"agree": 2, "disagree": 0, "too_close_to_tell": 1}, "mean_difference": -0.04, "mean_absolute_difference_as_percent_of_the_mean_size": 27.9, "mean_absolute_difference_in_changes_between_members_as_percent_of_their_mean_size": 33.3}, "rev-vdW-DF2 against r²SCAN+rVV10": {"on_each_member's_sign": {"agree": 2, "disagree": 1}, "on_each_pair's_order": {"agree": 3, "disagree": 0}, "mean_difference": 0.0667, "mean_absolute_difference_as_percent_of_the_mean_size": 46.5, "mean_absolute_difference_in_changes_between_members_as_percent_of_their_mean_size": 80.0}, "RPBE against r²SCAN+rVV10": {"on_each_member's_sign": {"agree": 2, "disagree": 1}, "on_each_pair's_order": {"agree": 3, "disagree": 0}, "mean_difference": 0.08, "mean_absolute_difference_as_percent_of_the_mean_size": 55.8, "mean_absolute_difference_in_changes_between_members_as_percent_of_their_mean_size": 100.0}}}, {"quantity": "the segregation energy from a deep layer to the lowest site in the second outermost layer of the atoms that it replaces, with any cover left in place, in eV", "methods_and_checks": ["Plane-wave PAW DFT on slabs in the DFT code, with no zero-point terms. The structures were relaxed with r²SCAN+rVV10, and any other method is a single point on those. This sort of step missed our check against measurements. Against 6 measured segregation enthalpies on Si(001) and Ge(001), r²SCAN+rVV10 was off by 0.29 eV on average (53% of their mean size), and too low in 4. On the same structures the error was 0.30 eV (53%) in HSE06-D3(BJ), 0.26 eV (47%) in rev-vdW-DF2, 0.28 eV (51%) in RPBE. Of 9 differences over 0.3 eV between those cases, r²SCAN+rVV10 had the right sign in 8, and was off by 0.39 eV (72%) on average. The references are all one laboratory's, from growth that may not have reached equilibrium, and no compound was checked. RPBE has no dispersion term, so can put a state that dispersion binds, as it does a large adsorbed molecule, far too high. The methods' agreement is therefore also counted without it. "], "members": [{"member": "(001)-2×1, in a cell of four dimers", "note": "On a finer k-mesh, r²SCAN+rVV10 gives -0.17 eV.", "r²SCAN+rVV10": -0.22, "HSE06-D3(BJ)": -0.24, "rev-vdW-DF2": -0.21, "RPBE": -0.23}, {"member": "(110)", "note": "The program warned of one of its states in HSE06-D3(BJ).", "r²SCAN+rVV10": 0.01, "HSE06-D3(BJ)": -0.04, "rev-vdW-DF2": 0.09, "RPBE": 0.13}, {"member": "(111)", "r²SCAN+rVV10": -0.03, "HSE06-D3(BJ)": -0.08, "rev-vdW-DF2": 0.04, "RPBE": 0.09}], "agreement": {"margin": 0.03, "all methods but RPBE": {"on_each_member's_sign": {"agree": 1, "disagree": 2}, "on_each_pair's_order": {"agree": 3, "disagree": 0}}, "all methods": {"on_each_member's_sign": {"agree": 1, "disagree": 2}, "on_each_pair's_order": {"agree": 3, "disagree": 0}}, "HSE06-D3(BJ) against r²SCAN+rVV10": {"on_each_member's_sign": {"agree": 1, "disagree": 0, "too_close_to_tell": 2}, "on_each_pair's_order": {"agree": 3, "disagree": 0}, "mean_difference": -0.04, "mean_absolute_difference_as_percent_of_the_mean_size": 46.2, "mean_absolute_difference_in_changes_between_members_as_percent_of_their_mean_size": 13.0}, "rev-vdW-DF2 against r²SCAN+rVV10": {"on_each_member's_sign": {"agree": 1, "disagree": 0, "too_close_to_tell": 2}, "on_each_pair's_order": {"agree": 3, "disagree": 0}, "mean_difference": 0.0533, "mean_absolute_difference_as_percent_of_the_mean_size": 61.5, "mean_absolute_difference_in_changes_between_members_as_percent_of_their_mean_size": 30.4}, "RPBE against r²SCAN+rVV10": {"on_each_member's_sign": {"agree": 1, "disagree": 0, "too_close_to_tell": 2}, "on_each_pair's_order": {"agree": 3, "disagree": 0}, "mean_difference": 0.0767, "mean_absolute_difference_as_percent_of_the_mean_size": 96.2, "mean_absolute_difference_in_changes_between_members_as_percent_of_their_mean_size": 56.5}}}, {"quantity": "the segregation energy from a deep layer to a bare top site, whose covering atom goes to the gas as half a molecule, in eV", "methods_and_checks": ["Plane-wave PAW DFT on slabs in the DFT code, with no zero-point terms. The structures were relaxed with r²SCAN+rVV10, and any other method is a single point on those. This sort of step missed our check against measurements. Against 6 measured segregation enthalpies on Si(001) and Ge(001), r²SCAN+rVV10 was off by 0.29 eV on average (53% of their mean size), and too low in 4. On the same structures the error was 0.30 eV (53%) in HSE06-D3(BJ), 0.26 eV (47%) in rev-vdW-DF2, 0.28 eV (51%) in RPBE. Of 9 differences over 0.3 eV between those cases, r²SCAN+rVV10 had the right sign in 8, and was off by 0.39 eV (72%) on average. The references are all one laboratory's, from growth that may not have reached equilibrium, and no compound was checked. RPBE has no dispersion term, so can put a state that dispersion binds, as it does a large adsorbed molecule, far too high. The methods' agreement is therefore also counted without it. "], "members": [{"member": "(001)-2×1, in a cell of four dimers", "note": "On a finer k-mesh, r²SCAN+rVV10 gives -0.87 eV.", "r²SCAN+rVV10": -0.84, "HSE06-D3(BJ)": -0.95, "rev-vdW-DF2": -0.66, "RPBE": -0.82}, {"member": "(110)", "note": "The program warned of one of its states in HSE06-D3(BJ).", "r²SCAN+rVV10": -1.2, "HSE06-D3(BJ)": -1.3, "rev-vdW-DF2": -1.0, "RPBE": -1.13}, {"member": "(111)", "r²SCAN+rVV10": -0.89, "HSE06-D3(BJ)": -0.96, "rev-vdW-DF2": -0.79, "RPBE": -0.98}], "agreement": {"margin": 0.03, "all methods but RPBE": {"on_each_member's_sign": {"agree": 3, "disagree": 0}, "on_each_pair's_order": {"agree": 2, "disagree": 0, "too_close_to_tell": 1}}, "all methods": {"on_each_member's_sign": {"agree": 3, "disagree": 0}, "on_each_pair's_order": {"agree": 2, "disagree": 0, "too_close_to_tell": 1}}, "HSE06-D3(BJ) against r²SCAN+rVV10": {"on_each_member's_sign": {"agree": 3, "disagree": 0}, "on_each_pair's_order": {"agree": 2, "disagree": 0, "too_close_to_tell": 1}, "mean_difference": -0.0933, "mean_absolute_difference_as_percent_of_the_mean_size": 9.6, "mean_absolute_difference_in_changes_between_members_as_percent_of_their_mean_size": 11.1}, "rev-vdW-DF2 against r²SCAN+rVV10": {"on_each_member's_sign": {"agree": 3, "disagree": 0}, "on_each_pair's_order": {"agree": 3, "disagree": 0}, "mean_difference": 0.16, "mean_absolute_difference_as_percent_of_the_mean_size": 16.4, "mean_absolute_difference_in_changes_between_members_as_percent_of_their_mean_size": 27.8}, "RPBE against r²SCAN+rVV10": {"on_each_member's_sign": {"agree": 3, "disagree": 0}, "on_each_pair's_order": {"agree": 3, "disagree": 0}, "mean_difference": 0.0, "mean_absolute_difference_as_percent_of_the_mean_size": 6.1, "mean_absolute_difference_in_changes_between_members_as_percent_of_their_mean_size": 44.4}}}]}